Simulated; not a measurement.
{"formula": "Cu2AsO4", "space_group": "P-1", "property": "magnetic ground state among collinear orders", "method": {"name": "r²SCAN+U (U = 3 eV on Cu)", "program": "dft", "known_error": "It can choose the wrong order, or give one to a crystal that really has none, and on three antiferromagnets of divalent Cu in our tests, r²SCAN with a U made the strongest coupling 1.3 to 1.9 times the measured one. Its competing phases and elements may have used any of our builds. Put on one zero, their energies agreed within 0.13 meV per atom in nine of ten, but about one magnetic run in fifty ended in another state."}, "notes": ["The moments are spins alone, and a site's is that within a sphere whose radius is about 0.4 of its atom's shortest bond.", "A label such as Cu1 counts that element's sites, in the structure's order.", "In our tests on ten oxides and oxychlorides of divalent Cu, the gap in r²SCAN with a U missed measured ones by 0.4 eV on average, and was from 1.0 too narrow to 0.4 too wide."], "caution": "Some of these results are doubtful; see the notes after them.", "values": {"magnetic_order": "antiferromagnetic", "kind_of_order_is_decided_in_this_method": true, "net_moment_μB_per_formula_unit": 0.0, "site_moments_μB": {"Cu1": [0.7, -0.7], "Cu2": [0.73, -0.73], "O3": [0.04, -0.04], "O5": [0.04, -0.04], "O7": [0.06, -0.06], "O8": [0.04, -0.04]}, "list_of_orders": [{"order": "the ground state's order (spins opposed in all of the Cu2–Cu2 pairs at 3.05 Å, all of the Cu1–Cu2 pairs at 3.15 Å, none of the Cu2–Cu2 pairs at 4.91 Å and all of the Cu1–Cu1 pairs at 5.08 Å)", "energy_meV_per_magnetic_atom": -11.5}, {"order": "spins opposed in none of the Cu2–Cu2 pairs at 3.05 Å, all of the Cu1–Cu2 pairs at 3.15 Å, none of the Cu2–Cu2 pairs at 4.91 Å and all of the Cu1–Cu1 pairs at 5.08 Å", "energy_meV_per_magnetic_atom": -10.3}, {"order": "spins opposed in all of the Cu2–Cu2 pairs at 3.05 Å, all of the Cu1–Cu2 pairs at 3.15 Å, none of the Cu2–Cu2 pairs at 4.91 Å and none of the Cu1–Cu1 pairs at 5.08 Å", "energy_meV_per_magnetic_atom": -10.3}, {"order": "parallel spins", "energy_meV_per_magnetic_atom": 0}]}, "structure": {"cell": {"a": 6.138, "b": 6.31, "c": 9.636, "alpha": 74.97, "beta": 84.39, "gamma": 78.72}, "sites": [["Cu", "2i", 0.0159, 0.118, 0.2305], ["Cu", "2i", 0.1927, 0.3497, 0.4397], ["Cu", "2i", 0.4505, 0.6088, 0.8665], ["Cu", "2i", 0.4516, 0.1608, 0.8588], ["As", "2i", 0.1069, 0.7049, 0.1149], ["As", "2i", 0.2922, 0.8038, 0.4953], ["O", "2i", 0.1188, 0.6527, 0.4529], ["O", "2i", 0.152, 0.2422, 0.8211], ["O", "2i", 0.146, 0.7016, 0.9378], ["O", "2i", 0.1886, 0.0686, 0.398], ["O", "2i", 0.2339, 0.9154, 0.1364], ["O", "2i", 0.2456, 0.4542, 0.2062], ["O", "2i", 0.2658, 0.7907, 0.6727], ["O", "2i", 0.4475, 0.2648, 0.5645]], "relaxed_in": "r²SCAN+U (U = 3 eV on Cu)", "starting_structure": "a guess, made by putting other elements into another crystal's structure, and relaxing or resizing it with learned potentials"}, "ground_state": {"method": "r²SCAN+U", "program": "dft", "energy_above_hull_meV_per_atom": 27}, "notes_on_the_results": {"notes": ["By their coarse meshes of k-points, the list's energies can be several meV off.", "The crystal's relaxation moved far from the starting structure.", "Spins are opposed in all of the Cu2–Cu2 pairs at 3.07 Å and in all of the Cu1–Cu2 pairs at 3.15 Å.", "This is the lowest state found from 35 collinear starts. The list's distances and energies, per magnetic atom, are from rougher runs with fewer k-points, on the structure relaxed from parallel spins. With the two compared states relaxed and with the full k-points, this state lies 11.9 meV per magnetic atom below parallel spins. The list leaves out further states, from −10.0 up. The atoms that count as magnetic here are half of the Cu.", "The electrons with a U may settle in several states, and this is the lowest that a search found in this cell."]}}